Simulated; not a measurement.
{"formula": "BaCa2La", "space_group": "R3m", "property": "orbital make-up of the electronic states", "method": {"name": "r²SCAN, with Löwdin's projections of the states", "program": "our DFT code", "known_error": "In our tests on 61 crystals, our DFT code and VASP agreed within 0.05 eV on a centre and 1 point on a share nine times in ten, but another choice of orbitals often changes a share by 10 to 60% of itself, and typically moves a centre by 0.1 eV, or by 0.3 for an early metal's d and 0.7 for a metal's p."}, "notes": ["Our DFT code projects the states on free atoms' orbitals, made orthogonal by Löwdin's method, and our own script averages over energy, so counts and shares are approximate.", "A shell's centre is the mean energy of the middle 80% of its filled states, over all its element's atoms, and its marks are the means around their 10% and 90% points. Its count includes its share of the bonds, so a formally empty shell has one too.", "Energies are from the Fermi level, and states are counted down to −12 eV, or −17 for Ba 5p and La 5d. A shell may have gaps between its marks, so its centre is a mean and needn't be a level. Weight in a distant band can pull a mark far out, and the centre too.", "Densities of states are of both spins, and are converged to about 5%, except beside narrow peaks and in dips. Those at the Fermi level are averaged over about 0.1 eV, so beside a steep edge they take in its tail.", "The rest of the states lies in shells that aren't named, such as most elements' outer s, or in no orbital, as between the atoms. Most metals' empty p shells aren't projected on, so their neighbours' counts and shares take in part of that weight.", "The empty d shells of Ba and Ca are projected on for the shares, and not for the counts.", "The d shells of Ba, Ca and La are wide enough to take in part of the neighbours' states, so their weight in the filled states and at the Fermi level can be too high.", "The f shell of La is empty in the free atom, so its count is mixed in from other states, and its weight in the filled states and at the Fermi level depends much on the projection.", "These states are calculated without spin–orbit coupling, which would split Ba 5p.", "The remaining notes are on the crystal's structure and ground state.", "r²SCAN can give a metal moments that are too large, or that the real one lacks, and can choose the wrong order."], "structure": {"cell": {"a": 4.013, "c": 39.864}, "sites": [["Ba", "3a", 0, 0, 0], ["Ca", "3a", 0, 0, 0.246], ["Ca", "3a", 0, 0, 0.4222], ["La", "3a", 0, 0, 0.8334]], "relaxed_in": "r²SCAN", "starting_structure": "a calculated one from the Alexandria database"}, "values": {"filled_shells": {"Ba 5p": {"electrons_per_atom": 6.0, "centre_eV": -14.41, "lower_mark_eV": -14.8, "upper_mark_eV": -14.1}, "La 5d": {"electrons_per_atom": 2.5, "centre_eV": -0.83, "lower_mark_eV": -1.6, "upper_mark_eV": -0.3}, "La 4f": {"electrons_per_atom": 0.1, "centre_eV": -0.65, "lower_mark_eV": -1.4, "upper_mark_eV": -0.2}}, "states_at_the_fermi_level_per_eV_per_atom": 0.45, "mean_states_per_eV_per_atom_in_ranges_from_the_fermi_level": {"−1.5 to 0 eV": 1.03, "−0.3 to 0 eV": 0.69, "0 to 0.3 eV": 0.96, "0 to 1.5 eV": 1.79}, "shares_at_the_fermi_level_percent": {"Ba 5d": 36, "Ca 3d": 25, "La 5d": 21, "La 4f": 1, "the rest": 18}, "states_at_the_fermi_level_per_eV_per_atom_of_its_element": {"Ba 5d": 0.65, "Ca 3d": 0.22, "La 5d": 0.37, "La 4f": 0.024}}, "ground_state": {"method": "r²SCAN", "program": "our DFT code", "energy_above_hull_meV_per_atom": 58, "magnetic_order": "ferromagnetic"}, "notes_on_the_results": {"notes": ["Within 1.5 eV of the Fermi level the density of states, per eV and atom and averaged over about 0.1 eV, is highest (4.49) at the upper end of that range. Within 1.5 eV of the Fermi level it is lowest (0.45) at the Fermi level."]}, "run_times": {"this_property": ["Our DFT code, r²SCAN single point with density of states, 4 runs (4 atoms, 10×10×10 k-mesh, 19×19×19 k-mesh for the density of states, spin-polarised): 6.6 to 12 min each on 16 vCPUs (Intel Xeon), summing to 33 min.", "Of these, the runs added for the analysis of the shells (methods run: r²SCAN) used 3.6 vCPU-hours.", "Of these, the runs added for the analysis of the Fermi level (methods run: r²SCAN) used 5.1 vCPU-hours.", "A calculation may also rest on runs that weren't added for it."]}}